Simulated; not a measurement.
{"formula": "Rb4TlZn3F12", "space_group": "Im-3m", "property": "band gap", "method": {"name": "HSE06, without phonons or spin–orbit coupling, but for the values that name the coupling", "program": "dft", "known_error": "We have no test on such magnets, and in our tests on 44 magnetic insulators of 3d metals HSE06 missed the measured gap by 0.7 eV on average."}, "notes": ["That is with the moments along c, and is only an estimate, since a magnet's band edges may be other states in the two methods.", "The remaining notes are on the crystal's structure and ground state.", "r²SCAN can choose the wrong magnetic order, or give one to a crystal that really has none."], "caution": "The crystal's structure or ground state is in some doubt; see the notes after the results.", "structure": {"cell": {"a": 8.507}, "sites": [["Rb", "8c", 0.25, 0.25, 0.25], ["Tl", "2a", 0, 0, 0], ["Zn", "6b", 0, 0.5, 0.5], ["F", "12d", 0.25, 0, 0.5], ["F", "12e", 0.2726, 0, 0]], "relaxed_in": "r²SCAN", "starting_structure": "a calculated one from the Alexandria database"}, "values": {"band_gap_eV": 1.41, "gap_type": null, "least_direct_gap_eV": null, "band_gap_with_spin_orbit_eV": 1.41, "sizes_of_the_largest_moments_within_atomic_spheres_μB": {"Tl": 0.23}}, "ground_state": {"method": "r²SCAN", "program": "dft", "energy_above_hull_meV_per_atom": 56, "band_gap_eV": 0.49, "band_gap_with_spin_orbit_eV": 0.48, "magnetic_order": "antiferromagnetic"}, "notes_on_the_results": {"notes": ["Whether the gap is direct is left open, since the calculated cell, of 40 atoms, is nearly 8 copies of a smaller one, whose bands it folds together.", "Spin–orbit coupling doesn't change the gap in r²SCAN on this structure, and so is taken not to change HSE06's.", "The coupling changes the ground state's gap by at most a third, and on average narrows its direct gaps by under a third of the least one, so the bands are taken not to be inverted by it.", "The remaining notes are on the crystal's structure and ground state.", "The ground state's band edges weren't searched for again with spin–orbit coupling, so its gap with that may be too wide.", "By the formula's charges, its Tl has a partly filled s shell, so in the real crystal those ions may split into two valences, and have no moments. In our tests the lowest forms of BaBiO₃, SrBiO₃ and BiO₂ had two Bi sites and no moments."]}, "run_times": {"this_property": ["HSE06 single point with band energies (40 atoms, 3×3×3 k-mesh, bands at 3 k-points, spin-polarised): 46 s on 32 vCPUs (Intel Xeon)."]}}